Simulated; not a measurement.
{"formula": "MnP4", "space_group": "C2/c", "property": "magnetic ground state among collinear orders", "method": {"name": "r²SCAN", "program": "dft", "known_error": "On insulators without a U in our tests, it told rightly whether a magnet has a net moment or is an antiferromagnet in 124 of 135, missed measured ordered moments by 0.4 μB on average, and gave an order to 9 of 22 that really have none. Its competing phases and elements may have used any of our builds. Put on one zero, their energies agreed within 0.13 meV per atom in nine of ten, but about one magnetic run in fifty ended in another state."}, "notes": ["The measured crystal that matches it was made under high pressure, and may be only metastable at normal pressure."], "values": {"magnetic_order": "none", "kind_of_order_is_decided_in_this_method": true, "net_moment_μB_per_formula_unit": 0.0}, "structure": {"cell": {"a": 10.475, "b": 5.084, "c": 21.758, "beta": 94.84}, "sites": [["Mn", "8f", 0.0745, 0.1178, 0.4298], ["Mn", "8f", 0.184, 0.3018, 0.3185], ["P", "8f", 0.0266, 0.0195, 0.33], ["P", "8f", 0.0323, 0.3934, 0.8001], ["P", "8f", 0.076, 0.1714, 0.5367], ["P", "8f", 0.0791, 0.42, 0.0745], ["P", "8f", 0.1605, 0.4893, 0.6692], ["P", "8f", 0.1714, 0.1237, 0.2154], ["P", "8f", 0.2244, 0.1902, 0.9508], ["P", "8f", 0.2295, 0.4079, 0.4165]], "relaxed_in": "r²SCAN", "starting_structure": "a measured one from the Crystallography Open Database"}, "ground_state": {"method": "r²SCAN", "program": "dft", "energy_above_hull_meV_per_atom": 0}, "notes_on_the_results": {"notes": ["No moments survive from a start with parallel spins.", "At its size, the gap in r²SCAN is typically 20 to 40% too narrow, by our tests, and can be under half the real one."]}}